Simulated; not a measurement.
{"formula": "MgZn6Ga8", "space_group": "R-3", "property": "orbital make-up of the electronic states", "method": {"name": "r²SCAN, with Löwdin's projections of the states", "program": "our DFT code", "known_error": "In our tests on 61 crystals, our DFT code and VASP agreed within 0.05 eV on a centre and 1 point on a share nine times in ten, but another choice of orbitals often changes a share by 10 to 60% of itself, and typically moves a centre by 0.1 eV, or by 0.3 for an early metal's d and 0.7 for a metal's p."}, "notes": ["Our DFT code projects the states on free atoms' orbitals, made orthogonal by Löwdin's method, and our own script averages over energy, so counts and shares are approximate.", "A shell's centre is the mean energy of the middle 80% of its filled states, over all its element's atoms, and its marks are the means around their 10% and 90% points. Its count includes its share of the bonds, so a formally empty shell has one too.", "In our tests against measurement (in arXiv:1505.05245 and arXiv:2007.11150), r²SCAN put the d states of Zn and Cd 1.6 to 3.2 eV too high.", "Energies are from the Fermi level, and states are counted down to −17 eV. A shell may have gaps between its marks, so its centre is a mean and needn't be a level. Weight in a distant band can pull a mark far out, and the centre too.", "Densities of states are of both spins, and are converged to about 5%, except beside narrow peaks and in dips. Those at the Fermi level are averaged over about 0.1 eV, so beside a steep edge they take in its tail.", "The rest of the states lies in shells that aren't named, such as most elements' outer s, or in no orbital, as between the atoms. Most metals' empty p shells aren't projected on, so their neighbours' counts and shares take in part of that weight."], "values": {"filled_shells": {"Zn 3d": {"electrons_per_atom": 9.9, "centre_eV": -7.86, "lower_mark_eV": -8.2, "upper_mark_eV": -7.6}, "Ga 4s": {"electrons_per_atom": 1.5, "centre_eV": -5.89, "lower_mark_eV": -9.6, "upper_mark_eV": -1.4}, "Ga 4p": {"electrons_per_atom": 2.4, "centre_eV": -3.69, "lower_mark_eV": -8.4, "upper_mark_eV": -0.7}}, "states_at_the_fermi_level_per_eV_per_atom": 0.3, "mean_states_per_eV_per_atom_in_ranges_from_the_fermi_level": {"−1.5 to 0 eV": 0.32, "−0.3 to 0 eV": 0.31, "0 to 0.3 eV": 0.31, "0 to 1.5 eV": 0.34}, "shares_at_the_fermi_level_percent": {"Ga 4p": 60, "Ga 4s": 17, "Zn 3d": 2, "the rest": 21}, "states_at_the_fermi_level_per_eV_per_atom_of_its_element": {"Zn 3d": 0.012, "Ga 4s": 0.096, "Ga 4p": 0.34}}, "structure": {"cell": {"a": 7.391, "c": 17.105}, "sites": [["Mg", "3a", 0, 0, 0], ["Zn", "18f", 0.0247, 0.3651, 0.932], ["Ga", "6c", 0, 0, 0.3483], ["Ga", "18f", 0.0191, 0.3253, 0.1124]], "relaxed_in": "r²SCAN", "starting_structure": "a calculated one from the Alexandria database"}, "ground_state": {"method": "r²SCAN", "program": "our DFT code", "energy_above_hull_meV_per_atom": 129, "magnetic_order": "none"}, "notes_on_the_results": {"notes": ["Within 1.5 eV of the Fermi level the density of states, per eV and atom and averaged over about 0.1 eV, is highest (0.38) at +0.70 eV. Within 1.5 eV of the Fermi level it is lowest (0.30) at +0.40 eV."]}, "run_times": {"this_property": ["Our DFT code, r²SCAN single point with density of states (15 atoms, 6×6×6 k-mesh, 11×11×11 k-mesh for the density of states): 75 s on 16 vCPUs (Intel Xeon)."]}}